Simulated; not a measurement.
{"material": "VPt₃ on ZnO(000-1)", "family": "contacts to zinc oxide and gallium oxide", "design": {"semiconductor": "ZnO", "face": "(000-1)", "contact": "VPt3"}, "name": "VPt₃ on ZnO(000-1)", "semiconductor": "ZnO", "semiconductor_face": "(000-1)", "contact": "VPt3", "contact_structure": "relaxed from COD 2311011", "contact_space_group": "I4/mmm", "spin": "none, so any magnetic order is left out", "terminating_element": null, "segregated_element": null, "method": "Periodic cells of alternating semiconductor and contact, each with two interfaces and its own orientation of the contact, which takes the strain. The learned potential PET-MAD chose each cell's endings and arrangement. Our DFT code then relaxed all but the semiconductor's middle in r²SCAN (PAW, 480 eV). A barrier joins r²SCAN's Fermi level to the bulk's HSE06 band edges through the electrostatic potential in that middle, with spin–orbit coupling in the valence edge. It is the named face's, and the interface energy is the mean of that face's and the opposite one's. The interface energy is against the bulk semiconductor and the strained contact, whose strain energy is the learned potential's, at the chemical potentials given, which are in the middle of any range that is left free, and against the pure element for any added atoms. That with no reservoir has each cell at the potentials that favour it least, of those that the two crystals allow. A relaxation has settled once its forces are under 0.12 eV/Å and the next step promises under 0.03 eV, or once they are under 0.35 eV/Å and two steps have gained under 0.03 eV.", "check_against_measurements": {"summary": "This method failed its comparison with measurements on such contacts. Against published electron barriers of 28 contacts on ZnO and β-Ga₂O₃, it was 0.57 eV off (root mean square), and 0.28 eV too low on average. The difference between two contacts was 0.75 eV off, which is worse than the 0.25 eV of predicting none, as it makes barriers vary with the metal far more than measured ones do. Compounds and interface energies are unchecked. That comparison came before the search was made to favour stoichiometric faces, and a rerun of most of its cases was still worse than predicting none. The calculated gaps of ZnO and β-Ga₂O₃ are only 2.50 and 4.19 eV, against a measured 3.35 (as quoted in Allen's thesis, University of Canterbury, 2008) and 4.88 (as quoted by Mock et al., Physical Review B 96, 245205, 2017), so hole barriers are probably too low. So these values are this method's, and aren't known to be a real contact's.", "properties": {}}, "notes": ["on this polar face the barrier is rough, as the potential's slope in the semiconductor's middle is followed in a straight line to the face", "every interface is clean and at 0 K; the search lets the outer 3 to 4 Å of each crystal mix, which for a reactive metal can take up most or all of the contact, as that may be only 11 Å thick", "the search is short and can miss the lowest arrangement, and the barriers have no image lowering or band bending", "the k-mesh is shifted to leave out the zone's centre, so states at a band's very edge aren't sampled; a negative barrier means that the Fermi level lies in the band, and its size is rough", "VASP supplied the band edges' small steps from the k-mesh to the true extrema, and the spin–orbit shift", "in choosing the cells, any more or less O than a stoichiometric face has was priced at whichever end of the semiconductor's range of chemical potentials favours it least", "the search could add or remove outer atoms, so the element that meets the contact needn't be the one that usually ends this face"], "caution": "Some of these results are doubtful; see the notes after them.", "electron_barrier_eV": 0.1, "hole_barrier_eV": 2.4, "hse06_band_gap_eV": 2.5, "interface_energy_J_per_m2": 1.19, "interface_energy_with_no_reservoir_J_per_m2": 1.63, "values_are": "means over the cells", "cells_without_a_result": 0, "barrier_standard_error_eV": 0.16, "barrier_standard_error_is": "from the 0.27 eV by which such a contact's cells usually scatter", "chemical_potentials_against_the_elements_eV": {"Zn": -1.64, "O": -1.64, "V": -0.98, "Pt": -0.33}, "cells": [{"contact_face": "(001)", "contact_strains_percent": [2.6, -1.2], "area_angstrom2": 45.4, "formula": "O45Pt34V11Zn45", "electron_barrier_eV": 0.1, "hole_barrier_eV": 2.4, "interface_energy_J_per_m2": 1.29, "rough_electron_barrier_at_the_opposite_face_eV": 0.85, "k_mesh": [6, 4, 1], "largest_force_eV_per_angstrom": 0.094, "relaxation_settled": true, "thickest_mixed_layer_angstrom": 0.4, "contact_atoms": 45, "contact_atoms_over_3.6_angstrom_from_the_semiconductors": 30, "structure_from_the_learned_potential": {"lattice_angstrom": [[4.858, 2.805, 0.0], [-6.478, 5.61, 0.0], [-0.894, -0.531, 39.024]], "species": ["Pt", "Pt", "Pt", "V", "V", "V", "Pt", "Pt", "Pt", "Pt", "Pt", "Pt", "Zn", "Zn", "Zn", "Zn", "Zn", "O", "O", "O", "O", "O", "Zn", "Zn", "Zn", "Zn", "Zn", "O", "O", "O", "O", "O", "Zn", "Zn", "Zn", "Zn", "Zn", "O", "O", "O", "O", "O", "Zn", "Zn", "Zn", "Zn", "Zn", "O", "O", "O", "O", "O", "Zn", "Zn", "Zn", "Zn", "Zn", "O", "O", "O", "O", "O", "Zn", "Zn", "Zn", "Zn", "Zn", "O", "O", "O", "O", "O", "Zn", "Zn", "Zn", "Zn", "Zn", "O", "O", "O", "O", "O", "Zn", "Zn", "Zn", "Zn", "Zn", "O", "O", "O", "O", "O", "Zn", "Zn", "Zn", "O", "Zn", "O", "O", "O", "O", "V", "Pt", "Zn", "V", "Pt", "Pt", "Pt", "Pt", "Pt", "Pt", "V", "V", "V", "Pt", "Pt", "Pt", "Pt", "Pt", "Pt", "Pt", "Pt", "Pt", "V", "V", "V", "Pt", "Pt", "Pt", "Pt", "Pt", "Pt", "Pt", "Pt", "Pt"], "cartesian_positions_angstrom": [[1.537, 2.75, -14.938], [-1.182, 7.409, -14.917], [-2.263, 3.679, -14.919], [0.19, 5.085, -14.899], [-3.588, 6.027, -14.9], [-0.906, 1.339, -14.864], [0.969, 0.878, -13.079], [-0.366, 3.19, -13.078], [3.401, 2.257, -13.043], [-4.145, 4.16, -13.056], [2.043, 4.61, -13.047], [-1.703, 5.535, -13.054], [1.618, 2.811, -10.947], [0.012, 5.604, -10.801], [-3.246, 5.638, -10.807], [-1.618, 8.396, -10.772], [-1.642, 2.832, -10.775], [3.233, 3.748, -10.137], [1.622, 0.963, -10.126], [0.019, 3.743, -10.127], [-1.614, 6.538, -10.094], [-3.249, 3.765, -10.095], [3.234, 3.744, -8.15], [1.623, 0.952, -8.139], [0.012, 3.743, -8.139], [-1.618, 6.546, -8.112], [-3.241, 3.75, -8.113], [-1.613, 2.811, -7.523], [0.002, 0.013, -7.523], [-3.244, 5.621, -7.505], [0.002, 5.61, -7.506], [1.625, 2.815, -7.511], [-3.241, 5.615, -5.524], [-1.617, 2.806, -5.538], [0.0, 5.61, -5.525], [-0.001, 0.007, -5.538], [1.621, 2.809, -5.53], [1.617, 0.94, -4.908], [-3.236, 3.743, -4.91], [-1.618, 6.552, -4.91], [3.24, 3.744, -4.909], [-0.0, 3.742, -4.908], [1.619, 0.935, -2.929], [-3.239, 3.74, -2.929], [-1.619, 6.545, -2.929], [3.239, 3.74, -2.929], [0.0, 3.74, -2.929], [-3.239, 5.61, -2.296], [-1.619, 2.805, -2.296], [0.0, 5.61, -2.296], [0.0, 0.0, -2.296], [1.619, 2.805, -2.296], [-3.239, 5.61, -0.316], [-1.619, 2.805, -0.316], [0.0, 5.61, -0.316], [0.0, 0.0, -0.316], [1.619, 2.805, -0.316], [1.619, 0.935, 0.316], [-3.239, 3.74, 0.316], [-1.619, 6.545, 0.316], [3.239, 3.74, 0.316], [0.0, 3.74, 0.316], [1.619, 0.935, 2.296], [-3.239, 3.74, 2.296], [-1.619, 6.545, 2.296], [3.239, 3.74, 2.296], [0.0, 3.74, 2.296], [-3.239, 5.61, 2.929], [-1.619, 2.805, 2.929], [0.0, 5.61, 2.929], [0.0, 0.0, 2.929], [1.619, 2.805, 2.929], [-3.212, 5.587, 4.907], [-1.632, 2.815, 4.906], [0.002, 5.618, 4.905], [-0.019, -0.034, 4.893], [1.61, 2.819, 4.9], [1.612, 0.927, 5.435], [-3.246, 3.726, 5.587], [-1.608, 6.533, 5.579], [3.241, 3.746, 5.53], [-0.009, 3.748, 5.555], [-0.01, 3.761, 7.514], [-4.819, 6.455, 7.37], [3.284, 3.764, 7.488], [-3.3, 3.802, 7.584], [-1.656, 6.489, 7.581], [1.627, 2.761, 8.002], [-3.276, 5.638, 8.137], [-6.435, 5.612, 8.117], [-1.641, 2.834, 8.163], [-0.003, 5.57, 8.303], [1.982, 2.333, 9.792], [-1.477, 8.362, 10.059], [-1.769, 2.767, 10.074], [3.244, 3.629, 10.376], [-0.2, 5.565, 10.244], [-1.587, 6.669, 10.864], [-0.223, 3.655, 11.058], [-3.343, 3.414, 11.088], [1.165, 1.292, 11.162], [0.455, 2.54, 12.218], [2.956, 3.767, 12.452], [-2.121, 6.834, 12.633], [-3.161, 3.174, 12.806], [-1.197, 2.747, 14.343], [1.102, 4.068, 14.339], [-0.194, 6.434, 14.36], [2.498, 1.754, 14.414], [0.1, 0.369, 14.423], [-2.618, 5.035, 14.368], [-0.712, 4.548, 16.315], [3.072, 3.604, 16.318], [-4.512, 5.507, 16.261], [0.634, 2.228, 16.327], [-2.058, 6.876, 16.307], [-3.13, 3.121, 16.287], [-1.257, 2.68, 18.254], [2.528, 1.746, 18.263], [-0.171, 6.423, 18.248], [1.176, 4.085, 18.259], [0.093, 0.342, 18.262], [-2.609, 5.016, 18.246], [-2.06, 6.886, 20.204], [-3.144, 3.152, 20.207], [0.635, 2.211, 20.214], [-0.721, 4.554, 20.2], [3.063, 3.621, 20.206], [-4.497, 5.486, 20.203], [-2.604, 5.019, 22.146], [1.175, 4.087, 22.141], [0.094, 0.342, 22.148], [-0.176, 6.421, 22.147], [-1.256, 2.682, 22.148], [2.527, 1.746, 22.141]]}, "structure_relaxed_in_r2scan": {"lattice_angstrom": [[4.858, 2.805, 0.0], [-6.478, 5.61, 0.0], [-0.916, -0.532, 38.985]], "species": ["Pt", "Pt", "Pt", "V", "V", "V", "Pt", "Pt", "Pt", "Pt", "Pt", "Pt", "Zn", "Zn", "Zn", "Zn", "Zn", "O", "O", "O", "O", "O", "Zn", "Zn", "Zn", "Zn", "Zn", "O", "O", "O", "O", "O", "Zn", "Zn", "Zn", "Zn", "Zn", "O", "O", "O", "O", "O", "Zn", "Zn", "Zn", "Zn", "Zn", "O", "O", "O", "O", "O", "Zn", "Zn", "Zn", "Zn", "Zn", "O", "O", "O", "O", "O", "Zn", "Zn", "Zn", "Zn", "Zn", "O", "O", "O", "O", "O", "Zn", "Zn", "Zn", "Zn", "Zn", "O", "O", "O", "O", "O", "Zn", "Zn", "Zn", "Zn", "Zn", "O", "O", "O", "O", "O", "Zn", "Zn", "Zn", "O", "Zn", "O", "O", "O", "O", "V", "Pt", "Zn", "V", "Pt", "Pt", "Pt", "Pt", "Pt", "Pt", "V", "V", "V", "Pt", "Pt", "Pt", "Pt", "Pt", "Pt", "Pt", "Pt", "Pt", "V", "V", "V", "Pt", "Pt", "Pt", "Pt", "Pt", "Pt", "Pt", "Pt", "Pt"], "cartesian_positions_angstrom": [[1.563, 2.761, -14.928], [-1.174, 7.422, -14.906], [-2.246, 3.674, -14.909], [0.211, 5.1, -14.924], [-3.574, 6.029, -14.927], [-0.886, 1.353, -14.883], [0.987, 0.891, -13.085], [-0.351, 3.199, -13.079], [3.418, 2.274, -13.042], [-4.125, 4.172, -13.071], [2.061, 4.614, -13.047], [-1.683, 5.547, -13.075], [1.629, 2.812, -10.947], [0.004, 5.61, -10.832], [-3.237, 5.623, -10.836], [-1.629, 8.397, -10.781], [-1.648, 2.81, -10.782], [3.227, 3.737, -10.108], [1.624, 0.953, -10.138], [0.012, 3.738, -10.141], [-1.616, 6.536, -10.091], [-3.252, 3.755, -10.095], [3.227, 3.736, -8.141], [1.616, 0.945, -8.159], [0.004, 3.736, -8.161], [-1.623, 6.538, -8.124], [-3.25, 3.746, -8.126], [-1.62, 2.808, -7.52], [-0.0, 0.004, -7.518], [-3.253, 5.617, -7.504], [-0.003, 5.598, -7.506], [1.612, 2.804, -7.506], [-3.244, 5.613, -5.529], [-1.619, 2.806, -5.542], [-0.002, 5.607, -5.53], [-0.001, 0.003, -5.54], [1.616, 2.806, -5.533], [1.615, 0.936, -4.902], [-3.239, 3.74, -4.906], [-1.621, 6.548, -4.906], [3.237, 3.741, -4.906], [-0.003, 3.738, -4.902], [1.619, 0.935, -2.929], [-3.239, 3.74, -2.929], [-1.619, 6.545, -2.929], [3.239, 3.74, -2.929], [0.0, 3.74, -2.929], [-3.239, 5.61, -2.296], [-1.619, 2.805, -2.296], [0.0, 5.61, -2.296], [0.0, 0.0, -2.296], [1.619, 2.805, -2.296], [-3.239, 5.61, -0.316], [-1.619, 2.805, -0.316], [0.0, 5.61, -0.316], [0.0, 0.0, -0.316], [1.619, 2.805, -0.316], [1.619, 0.935, 0.316], [-3.239, 3.74, 0.316], [-1.619, 6.545, 0.316], [3.239, 3.74, 0.316], [0.0, 3.74, 0.316], [1.619, 0.935, 2.296], [-3.239, 3.74, 2.296], [-1.619, 6.545, 2.296], [3.239, 3.74, 2.296], [0.0, 3.74, 2.296], [-3.239, 5.61, 2.929], [-1.619, 2.805, 2.929], [0.0, 5.61, 2.929], [0.0, 0.0, 2.929], [1.619, 2.805, 2.929], [-3.211, 5.589, 4.908], [-1.632, 2.819, 4.907], [-0.0, 5.622, 4.905], [-0.02, -0.034, 4.892], [1.61, 2.822, 4.897], [1.612, 0.929, 5.427], [-3.249, 3.727, 5.588], [-1.609, 6.534, 5.586], [3.242, 3.748, 5.532], [-0.009, 3.75, 5.556], [-0.007, 3.766, 7.518], [-4.832, 6.46, 7.361], [3.278, 3.77, 7.489], [-3.303, 3.805, 7.591], [-1.657, 6.49, 7.598], [1.626, 2.762, 8.015], [-3.289, 5.645, 8.132], [-6.444, 5.617, 8.123], [-1.638, 2.839, 8.166], [-0.002, 5.569, 8.314], [2.019, 2.312, 9.794], [-1.463, 8.376, 10.07], [-1.746, 2.775, 10.077], [3.246, 3.638, 10.408], [-0.194, 5.542, 10.269], [-1.605, 6.658, 10.832], [-0.215, 3.639, 11.1], [-3.331, 3.396, 11.082], [1.174, 1.295, 11.148], [0.496, 2.529, 12.268], [2.946, 3.735, 12.464], [-2.081, 6.812, 12.629], [-3.146, 3.147, 12.794], [-1.192, 2.748, 14.32], [1.09, 4.069, 14.343], [-0.18, 6.429, 14.366], [2.487, 1.737, 14.386], [0.112, 0.37, 14.385], [-2.613, 5.023, 14.366], [-0.735, 4.574, 16.322], [3.07, 3.604, 16.314], [-4.51, 5.509, 16.233], [0.629, 2.22, 16.303], [-2.062, 6.895, 16.284], [-3.112, 3.122, 16.289], [-1.259, 2.69, 18.242], [2.522, 1.757, 18.245], [-0.173, 6.428, 18.237], [1.171, 4.093, 18.228], [0.089, 0.349, 18.23], [-2.613, 5.027, 18.226], [-2.068, 6.898, 20.182], [-3.148, 3.161, 20.172], [0.627, 2.218, 20.198], [-0.724, 4.562, 20.172], [3.067, 3.628, 20.178], [-4.501, 5.492, 20.174], [-2.607, 5.026, 22.118], [1.173, 4.093, 22.1], [0.091, 0.35, 22.117], [-0.183, 6.43, 22.116], [-1.257, 2.689, 22.112], [2.526, 1.755, 22.099]]}}, {"contact_face": "(112)", "contact_strains_percent": [2.6, 1.8], "area_angstrom2": 54.5, "formula": "O54Pt33V14Zn52", "electron_barrier_eV": 0.19, "hole_barrier_eV": 2.31, "interface_energy_J_per_m2": 0.92, "rough_electron_barrier_at_the_opposite_face_eV": -0.82, "k_mesh": [6, 4, 1], "largest_force_eV_per_angstrom": 0.064, "relaxation_settled": true, "thickest_mixed_layer_angstrom": 2.4, "contact_atoms": 47, "contact_atoms_over_3.6_angstrom_from_the_semiconductors": 28, "structure_from_the_learned_potential": {"lattice_angstrom": [[4.858, 2.805, 0.0], [-4.858, 8.415, 0.0], [-1.541, -0.616, 36.802]], "species": ["V", "Pt", "V", "Pt", "Pt", "Pt", "Pt", "Pt", "Pt", "Pt", "Pt", "Pt", "Pt", "V", "V", "Pt", "O", "O", "Zn", "Zn", "Zn", "V", "Zn", "O", "O", "O", "O", "Zn", "Zn", "Zn", "Zn", "O", "O", "O", "Zn", "O", "O", "O", "Zn", "Zn", "Zn", "Zn", "Zn", "Zn", "Zn", "O", "O", "O", "O", "O", "O", "Zn", "Zn", "Zn", "Zn", "Zn", "Zn", "O", "O", "O", "O", "O", "O", "Zn", "Zn", "Zn", "Zn", "Zn", "Zn", "O", "O", "O", "O", "O", "O", "Zn", "Zn", "Zn", "Zn", "Zn", "Zn", "O", "O", "O", "O", "O", "O", "Zn", "Zn", "Zn", "Zn", "Zn", "Zn", "O", "O", "O", "O", "O", "O", "Zn", "Zn", "Zn", "Zn", "Zn", "Zn", "O", "O", "O", "O", "O", "O", "Zn", "O", "O", "Zn", "Zn", "Zn", "Zn", "V", "O", "O", "O", "O", "Pt", "V", "V", "Zn", "Pt", "Pt", "Pt", "Pt", "Pt", "Pt", "Pt", "Pt", "V", "V", "V", "V", "Pt", "Pt", "Pt", "Pt", "Pt", "Pt", "V", "V", "Pt", "Pt", "Pt", "Pt", "Pt", "Pt"], "cartesian_positions_angstrom": [[-0.844, 6.374, -15.573], [3.978, 3.598, -15.622], [1.551, 2.139, -15.57], [1.553, 7.755, -15.587], [-3.312, 7.734, -15.605], [-0.864, 9.192, -15.59], [1.55, 4.97, -15.549], [-0.888, 3.592, -15.533], [-0.08, 7.692, -13.452], [-2.445, 6.254, -13.405], [2.428, 3.495, -13.393], [-2.536, 9.157, -13.394], [-0.079, 2.135, -13.379], [2.316, 6.361, -13.368], [-0.021, 10.519, -13.254], [0.003, 4.98, -13.19], [0.038, 10.277, -11.529], [2.378, 6.49, -11.378], [-2.643, 7.657, -11.27], [2.838, 2.092, -11.229], [1.713, 4.566, -11.193], [-1.235, 4.863, -11.088], [0.056, 1.289, -11.068], [-1.783, 6.278, -10.142], [-3.08, 9.263, -10.131], [3.203, 3.772, -10.129], [0.041, 4.144, -10.087], [-3.216, 9.365, -8.206], [3.225, 3.744, -8.207], [-1.616, 6.541, -8.209], [0.022, 3.752, -8.157], [-3.233, 5.629, -7.511], [0.008, 0.04, -7.535], [-1.621, 8.381, -7.536], [-0.02, 9.38, -7.774], [-1.592, 2.818, -7.536], [1.616, 2.809, -7.54], [-0.027, 5.626, -7.507], [1.619, 6.538, -7.765], [-3.227, 5.626, -5.45], [-1.649, 8.41, -5.51], [-1.587, 2.785, -5.506], [-0.021, 5.592, -5.489], [-0.002, 0.047, -5.511], [1.624, 2.806, -5.555], [-0.012, 9.366, -4.966], [1.62, 0.948, -4.925], [1.626, 6.54, -4.964], [-1.614, 6.554, -4.916], [3.228, 3.739, -4.924], [0.009, 3.736, -4.925], [0.0, 9.35, -2.929], [1.619, 0.935, -2.929], [1.619, 6.545, -2.929], [-1.619, 6.545, -2.929], [3.239, 3.74, -2.929], [0.0, 3.74, -2.929], [-3.239, 5.61, -2.296], [-1.619, 8.415, -2.296], [-1.619, 2.805, -2.296], [0.0, 5.61, -2.296], [0.0, 0.0, -2.296], [1.619, 2.805, -2.296], [-3.239, 5.61, -0.316], [-1.619, 8.415, -0.316], [-1.619, 2.805, -0.316], [0.0, 5.61, -0.316], [0.0, 0.0, -0.316], [1.619, 2.805, -0.316], [0.0, 9.35, 0.316], [1.619, 0.935, 0.316], [1.619, 6.545, 0.316], [-1.619, 6.545, 0.316], [3.239, 3.74, 0.316], [0.0, 3.74, 0.316], [0.0, 9.35, 2.296], [1.619, 0.935, 2.296], [1.619, 6.545, 2.296], [-1.619, 6.545, 2.296], [3.239, 3.74, 2.296], [0.0, 3.74, 2.296], [-3.239, 5.61, 2.929], [-1.619, 8.415, 2.929], [-1.619, 2.805, 2.929], [0.0, 5.61, 2.929], [0.0, 0.0, 2.929], [1.619, 2.805, 2.929], [-3.23, 5.616, 4.891], [-1.634, 8.393, 4.894], [-1.61, 2.82, 4.89], [0.017, 5.609, 4.897], [-0.031, -0.011, 4.892], [1.622, 2.79, 4.905], [-0.008, 9.332, 5.527], [1.598, 0.909, 5.523], [1.633, 6.556, 5.557], [-1.607, 6.528, 5.558], [3.229, 3.765, 5.558], [0.008, 3.742, 5.551], [-0.034, 9.298, 7.474], [-3.328, 9.249, 7.478], [1.641, 6.607, 7.506], [3.212, 3.791, 7.511], [0.081, 3.761, 7.509], [-1.555, 6.513, 7.519], [1.646, 2.715, 8.066], [-0.105, 11.14, 8.147], [-1.668, 8.384, 8.132], [0.08, 5.613, 8.166], [-3.237, 5.655, 8.204], [-1.583, 2.938, 8.269], [1.74, 2.414, 10.026], [-0.114, 1.697, 10.174], [1.945, 4.426, 10.172], [4.307, 2.537, 10.087], [-1.669, 8.568, 10.087], [-2.925, 5.88, 10.1], [0.337, 5.625, 10.152], [3.303, 5.49, 10.216], [-1.173, 6.738, 10.523], [-3.824, 7.409, 10.971], [1.879, 6.934, 10.951], [-0.433, 4.041, 11.201], [-1.975, 9.935, 12.202], [-1.84, 4.106, 12.397], [-3.915, 8.286, 12.52], [0.834, 3.08, 12.557], [3.538, 4.104, 12.605], [-1.413, 7.0, 12.596], [0.044, 9.902, 14.494], [2.363, 5.646, 14.502], [-2.296, 8.505, 14.57], [-0.03, 4.351, 14.589], [-2.514, 5.53, 14.503], [0.234, 1.476, 14.702], [0.046, 7.058, 14.642], [2.498, 2.911, 14.676], [-1.645, 4.319, 16.768], [-3.998, 8.532, 16.807], [-1.572, 9.938, 16.781], [0.848, 5.731, 16.794], [-1.585, 7.099, 16.78], [0.86, 2.973, 16.87], [0.816, 8.531, 16.806], [3.267, 4.343, 16.822], [1.675, 4.34, 19.039], [-0.789, 8.527, 19.011], [-3.192, 7.124, 19.013], [-0.794, 2.917, 19.048], [1.648, 7.133, 19.018], [4.101, 2.92, 19.002], [-0.791, 5.701, 19.002], [1.648, 1.501, 19.011]]}, "structure_relaxed_in_r2scan": {"lattice_angstrom": [[4.858, 2.805, 0.0], [-4.858, 8.415, 0.0], [-1.546, -0.65, 36.748]], "species": ["V", "Pt", "V", "Pt", "Pt", "Pt", "Pt", "Pt", "Pt", "Pt", "Pt", "Pt", "Pt", "V", "V", "Pt", "O", "O", "Zn", "Zn", "Zn", "V", "Zn", "O", "O", "O", "O", "Zn", "Zn", "Zn", "Zn", "O", "O", "O", "Zn", "O", "O", "O", "Zn", "Zn", "Zn", "Zn", "Zn", "Zn", "Zn", "O", "O", "O", "O", "O", "O", "Zn", "Zn", "Zn", "Zn", "Zn", "Zn", "O", "O", "O", "O", "O", "O", "Zn", "Zn", "Zn", "Zn", "Zn", "Zn", "O", "O", "O", "O", "O", "O", "Zn", "Zn", "Zn", "Zn", "Zn", "Zn", "O", "O", "O", "O", "O", "O", "Zn", "Zn", "Zn", "Zn", "Zn", "Zn", "O", "O", "O", "O", "O", "O", "Zn", "Zn", "Zn", "Zn", "Zn", "Zn", "O", "O", "O", "O", "O", "O", "Zn", "O", "O", "Zn", "Zn", "Zn", "Zn", "V", "O", "O", "O", "O", "Pt", "V", "V", "Zn", "Pt", "Pt", "Pt", "Pt", "Pt", "Pt", "Pt", "Pt", "V", "V", "V", "V", "Pt", "Pt", "Pt", "Pt", "Pt", "Pt", "V", "V", "Pt", "Pt", "Pt", "Pt", "Pt", "Pt"], "cartesian_positions_angstrom": [[-0.78, 6.348, -15.574], [3.994, 3.628, -15.668], [1.604, 2.065, -15.548], [1.553, 7.764, -15.606], [-3.315, 7.727, -15.602], [-0.852, 9.227, -15.571], [1.579, 5.005, -15.524], [-0.846, 3.607, -15.519], [-0.039, 7.682, -13.459], [-2.391, 6.246, -13.436], [2.467, 3.473, -13.408], [-2.508, 9.108, -13.401], [-0.047, 2.105, -13.403], [2.38, 6.385, -13.402], [-0.042, 10.506, -13.258], [0.024, 4.956, -13.199], [0.026, 10.197, -11.543], [2.417, 6.502, -11.346], [-2.687, 7.639, -11.298], [2.783, 2.067, -11.257], [1.724, 4.565, -11.232], [-1.232, 4.896, -11.113], [0.008, 1.241, -11.099], [-1.814, 6.299, -10.153], [-3.134, 9.245, -10.138], [3.177, 3.729, -10.132], [0.066, 4.232, -10.095], [-3.233, 9.368, -8.229], [3.211, 3.734, -8.226], [-1.617, 6.544, -8.241], [0.021, 3.759, -8.203], [-3.243, 5.622, -7.522], [-0.004, 0.031, -7.529], [-1.626, 8.385, -7.541], [-0.023, 9.377, -7.825], [-1.593, 2.818, -7.549], [1.598, 2.808, -7.533], [-0.029, 5.633, -7.502], [1.617, 6.533, -7.822], [-3.232, 5.623, -5.481], [-1.651, 8.408, -5.531], [-1.59, 2.79, -5.533], [-0.024, 5.597, -5.505], [-0.006, 0.042, -5.525], [1.618, 2.808, -5.562], [-0.015, 9.362, -4.944], [1.617, 0.946, -4.912], [1.625, 6.539, -4.942], [-1.623, 6.553, -4.903], [3.227, 3.743, -4.913], [0.004, 3.737, -4.91], [0.0, 9.35, -2.929], [1.619, 0.935, -2.929], [1.619, 6.545, -2.929], [-1.619, 6.545, -2.929], [3.239, 3.74, -2.929], [0.0, 3.74, -2.929], [-3.239, 5.61, -2.296], [-1.619, 8.415, -2.296], [-1.619, 2.805, -2.296], [0.0, 5.61, -2.296], [0.0, 0.0, -2.296], [1.619, 2.805, -2.296], [-3.239, 5.61, -0.316], [-1.619, 8.415, -0.316], [-1.619, 2.805, -0.316], [0.0, 5.61, -0.316], [0.0, 0.0, -0.316], [1.619, 2.805, -0.316], [0.0, 9.35, 0.316], [1.619, 0.935, 0.316], [1.619, 6.545, 0.316], [-1.619, 6.545, 0.316], [3.239, 3.74, 0.316], [0.0, 3.74, 0.316], [0.0, 9.35, 2.296], [1.619, 0.935, 2.296], [1.619, 6.545, 2.296], [-1.619, 6.545, 2.296], [3.239, 3.74, 2.296], [0.0, 3.74, 2.296], [-3.239, 5.61, 2.929], [-1.619, 8.415, 2.929], [-1.619, 2.805, 2.929], [0.0, 5.61, 2.929], [0.0, 0.0, 2.929], [1.619, 2.805, 2.929], [-3.228, 5.621, 4.907], [-1.633, 8.393, 4.91], [-1.609, 2.821, 4.904], [0.016, 5.612, 4.915], [-0.03, -0.009, 4.908], [1.628, 2.791, 4.922], [-0.008, 9.332, 5.516], [1.6, 0.91, 5.516], [1.634, 6.558, 5.541], [-1.607, 6.531, 5.556], [3.232, 3.767, 5.555], [0.01, 3.74, 5.536], [-0.045, 9.303, 7.488], [-3.325, 9.259, 7.497], [1.64, 6.611, 7.513], [3.22, 3.798, 7.535], [0.078, 3.763, 7.516], [-1.557, 6.521, 7.549], [1.644, 2.728, 8.053], [-0.096, 11.139, 8.139], [-1.673, 8.393, 8.134], [0.082, 5.614, 8.133], [-3.244, 5.658, 8.18], [-1.586, 2.95, 8.235], [1.736, 2.432, 10.033], [-0.111, 1.674, 10.144], [1.953, 4.454, 10.18], [4.28, 2.515, 10.107], [-1.685, 8.544, 10.123], [-2.946, 5.858, 10.101], [0.348, 5.63, 10.161], [3.341, 5.49, 10.209], [-1.195, 6.712, 10.471], [-3.853, 7.368, 10.972], [1.844, 6.948, 10.971], [-0.47, 4.034, 11.139], [-2.031, 9.948, 12.174], [-1.872, 4.079, 12.417], [-3.901, 8.264, 12.504], [0.836, 3.132, 12.561], [3.582, 4.08, 12.612], [-1.354, 6.91, 12.599], [0.04, 9.94, 14.443], [2.355, 5.628, 14.468], [-2.278, 8.496, 14.523], [-0.063, 4.385, 14.575], [-2.552, 5.51, 14.498], [0.262, 1.491, 14.714], [0.04, 7.056, 14.64], [2.495, 2.92, 14.675], [-1.647, 4.345, 16.726], [-4.005, 8.553, 16.786], [-1.57, 9.968, 16.721], [0.86, 5.756, 16.76], [-1.607, 7.118, 16.739], [0.887, 3.003, 16.841], [0.797, 8.558, 16.779], [3.284, 4.368, 16.797], [1.694, 4.338, 18.992], [-0.766, 8.503, 18.978], [-3.162, 7.086, 19.014], [-0.755, 2.906, 19.03], [1.674, 7.111, 18.983], [4.138, 2.901, 18.939], [-0.777, 5.687, 18.938], [1.667, 1.465, 18.94]]}}, {"contact_face": "(110)", "contact_strains_percent": [2.6, -3.5], "area_angstrom2": 63.6, "formula": "O63Pt37V15Zn63", "electron_barrier_eV": -0.0, "hole_barrier_eV": 2.5, "interface_energy_J_per_m2": 1.37, "rough_electron_barrier_at_the_opposite_face_eV": -0.52, "k_mesh": [6, 2, 1], "largest_force_eV_per_angstrom": 0.068, "relaxation_settled": true, "thickest_mixed_layer_angstrom": 2.4, "contact_atoms": 52, "contact_atoms_over_3.6_angstrom_from_the_semiconductors": 29, "structure_from_the_learned_potential": {"lattice_angstrom": [[4.858, 2.805, 0.0], [-8.097, 8.415, 0.0], [-4.171, 1.642, 36.136]], "species": ["V", "Pt", "V", "V", "Pt", "Pt", "Pt", "Pt", "Pt", "Pt", "Pt", "Pt", "Pt", "V", "Pt", "V", "Zn", "Zn", "Zn", "O", "Zn", "O", "Zn", "O", "Zn", "O", "Zn", "O", "O", "O", "Zn", "Zn", "O", "Zn", "O", "Zn", "Zn", "O", "O", "O", "O", "O", "Zn", "Zn", "Zn", "Zn", "Zn", "Zn", "Zn", "Zn", "Zn", "O", "O", "O", "O", "O", "O", "O", "Zn", "Zn", "Zn", "Zn", "Zn", "Zn", "Zn", "O", "O", "O", "O", "O", "O", "O", "Zn", "Zn", "Zn", "Zn", "Zn", "Zn", "Zn", "O", "O", "O", "O", "O", "O", "O", "Zn", "Zn", "Zn", "Zn", "Zn", "Zn", "Zn", "O", "O", "O", "O", "O", "O", "O", "Zn", "Zn", "Zn", "Zn", "Zn", "Zn", "Zn", "O", "O", "O", "O", "O", "O", "O", "Zn", "Zn", "Zn", "Zn", "Zn", "Zn", "Zn", "O", "O", "O", "O", "O", "O", "O", "Zn", "Zn", "Zn", "Zn", "O", "Zn", "O", "V", "O", "O", "O", "O", "O", "Zn", "V", "Zn", "V", "V", "Pt", "Pt", "Pt", "Pt", "Pt", "Pt", "Pt", "Pt", "V", "V", "Pt", "Pt", "Pt", "V", "Pt", "Pt", "Pt", "Pt", "Pt", "Pt", "V", "V", "V", "Pt", "Pt", "Pt", "Pt", "Pt", "Pt", "Pt", "Pt", "Pt"], "cartesian_positions_angstrom": [[1.045, 1.436, -15.432], [-0.857, 4.882, -15.352], [1.446, 6.179, -15.305], [-2.737, 8.016, -15.352], [-5.266, 6.657, -15.165], [3.424, 2.892, -15.213], [-3.064, 5.57, -13.805], [-0.515, 7.022, -13.635], [-5.118, 9.208, -13.566], [-7.442, 7.777, -13.569], [-1.63, 3.286, -13.378], [0.894, 4.638, -13.268], [0.623, 2.026, -13.111], [3.188, 3.619, -12.848], [-2.856, 8.039, -12.846], [-5.168, 6.649, -12.615], [-2.944, 5.478, -11.279], [-7.685, 8.347, -11.104], [-4.722, 8.877, -11.064], [3.314, 3.565, -10.979], [0.054, 5.66, -11.077], [-4.971, 6.582, -10.834], [-1.609, 2.921, -10.922], [-3.241, 3.786, -10.213], [1.445, 2.839, -10.828], [-1.575, 6.404, -10.136], [-1.734, 8.247, -10.589], [-6.373, 9.425, -10.102], [-0.045, 3.79, -10.08], [-3.159, 9.469, -10.032], [-3.263, 3.756, -8.261], [-1.6, 6.471, -8.169], [1.607, 2.808, -7.524], [-6.469, 9.353, -8.16], [-1.621, 8.384, -7.574], [-3.253, 9.38, -8.09], [-0.011, 3.778, -8.136], [-1.642, 2.842, -7.541], [-3.235, 5.6, -7.534], [-4.859, 8.418, -7.513], [0.031, 5.629, -7.509], [4.877, 2.833, -7.492], [-4.852, 6.544, -7.873], [3.239, 3.759, -7.799], [-4.856, 8.425, -5.492], [-3.224, 5.596, -5.516], [-1.624, 8.388, -5.529], [-1.631, 2.843, -5.515], [0.009, 5.621, -5.532], [0.02, 0.0, -5.472], [1.596, 2.809, -5.497], [1.629, 0.946, -4.918], [-4.862, 6.539, -4.954], [-3.225, 9.346, -4.932], [-3.242, 3.746, -4.913], [-1.619, 6.539, -4.927], [3.238, 3.756, -4.954], [-0.008, 3.751, -4.925], [1.619, 0.935, -2.929], [-4.858, 6.545, -2.929], [-3.239, 9.35, -2.929], [-3.239, 3.74, -2.929], [-1.619, 6.545, -2.929], [3.239, 3.74, -2.929], [0.0, 3.74, -2.929], [-4.858, 8.415, -2.296], [-3.239, 5.61, -2.296], [-1.619, 8.415, -2.296], [-1.619, 2.805, -2.296], [0.0, 5.61, -2.296], [0.0, 0.0, -2.296], [1.619, 2.805, -2.296], [-4.858, 8.415, -0.316], [-3.239, 5.61, -0.316], [-1.619, 8.415, -0.316], [-1.619, 2.805, -0.316], [0.0, 5.61, -0.316], [0.0, 0.0, -0.316], [1.619, 2.805, -0.316], [1.619, 0.935, 0.316], [-4.858, 6.545, 0.316], [-3.239, 9.35, 0.316], [-3.239, 3.74, 0.316], [-1.619, 6.545, 0.316], [3.239, 3.74, 0.316], [0.0, 3.74, 0.316], [1.619, 0.935, 2.296], [-4.858, 6.545, 2.296], [-3.239, 9.35, 2.296], [-3.239, 3.74, 2.296], [-1.619, 6.545, 2.296], [3.239, 3.74, 2.296], [0.0, 3.74, 2.296], [-4.858, 8.415, 2.929], [-3.239, 5.61, 2.929], [-1.619, 8.415, 2.929], [-1.619, 2.805, 2.929], [0.0, 5.61, 2.929], [0.0, 0.0, 2.929], [1.619, 2.805, 2.929], [-4.868, 8.429, 4.894], [-3.231, 5.592, 4.893], [-1.615, 8.414, 4.871], [-1.629, 2.79, 4.887], [0.007, 5.601, 4.907], [-0.004, 0.007, 4.907], [1.604, 2.801, 4.887], [1.615, 0.945, 5.566], [-4.857, 6.545, 5.512], [-3.223, 9.341, 5.534], [-3.229, 3.731, 5.567], [-1.618, 6.557, 5.536], [3.217, 3.732, 5.555], [-0.016, 3.724, 5.555], [-4.821, 6.56, 7.449], [-1.623, 6.577, 7.481], [3.161, 3.72, 7.513], [-3.207, 9.326, 7.478], [-0.052, 3.676, 7.511], [-3.195, 3.698, 7.536], [1.606, 0.988, 7.536], [-3.273, 11.203, 8.049], [1.561, 2.842, 8.292], [-0.028, 5.584, 8.044], [-3.229, 5.612, 8.099], [-4.848, 8.416, 8.089], [-1.612, 2.732, 8.29], [-1.528, 8.465, 8.299], [-0.033, -0.059, 9.973], [-0.052, 5.592, 9.969], [-3.258, 5.518, 10.057], [-4.942, 8.426, 10.044], [1.541, 0.874, 10.475], [-1.704, 2.621, 10.299], [-1.695, 6.642, 10.38], [-1.668, 8.372, 10.271], [-3.188, 9.21, 10.382], [-3.318, 3.686, 10.478], [-4.912, 6.506, 10.679], [-0.239, 3.877, 10.907], [3.247, 3.446, 10.908], [1.428, 2.802, 10.3], [-5.22, 6.346, 12.593], [-2.637, 7.854, 12.637], [3.532, 2.815, 12.691], [-0.643, 4.447, 12.686], [1.697, 5.981, 12.721], [1.172, 1.282, 12.727], [-2.909, 5.61, 13.743], [-4.701, 8.709, 13.777], [-0.545, 6.92, 13.812], [1.428, 3.632, 13.963], [-2.378, 10.102, 13.844], [-0.999, 2.225, 13.962], [1.659, 5.991, 15.258], [1.155, 1.253, 15.275], [3.582, 2.659, 15.364], [-0.783, 4.598, 15.341], [-5.041, 6.423, 15.281], [-2.639, 7.801, 15.384], [-2.921, 5.488, 16.717], [-2.346, 10.136, 16.702], [1.399, 3.631, 16.733], [-0.476, 6.906, 16.721], [-4.788, 8.736, 16.685], [-1.031, 2.241, 16.734], [-5.059, 6.42, 18.144], [3.575, 2.7, 18.058], [-0.75, 4.58, 18.108], [1.666, 5.953, 18.124], [-2.63, 7.809, 18.137], [1.127, 1.277, 18.073], [-0.479, 6.883, 19.605], [-4.808, 8.841, 19.458], [-0.996, 2.162, 19.532], [-2.87, 5.454, 19.568], [-2.404, 10.191, 19.492], [1.421, 3.58, 19.523]]}, "structure_relaxed_in_r2scan": {"lattice_angstrom": [[4.858, 2.805, 0.0], [-8.097, 8.415, 0.0], [-4.172, 1.658, 36.144]], "species": ["V", "Pt", "V", "V", "Pt", "Pt", "Pt", "Pt", "Pt", "Pt", "Pt", "Pt", "Pt", "V", "Pt", "V", "Zn", "Zn", "Zn", "O", "Zn", "O", "Zn", "O", "Zn", "O", "Zn", "O", "O", "O", "Zn", "Zn", "O", "Zn", "O", "Zn", "Zn", "O", "O", "O", "O", "O", "Zn", "Zn", "Zn", "Zn", "Zn", "Zn", "Zn", "Zn", "Zn", "O", "O", "O", "O", "O", "O", "O", "Zn", "Zn", "Zn", "Zn", "Zn", "Zn", "Zn", "O", "O", "O", "O", "O", "O", "O", "Zn", "Zn", "Zn", "Zn", "Zn", "Zn", "Zn", "O", "O", "O", "O", "O", "O", "O", "Zn", "Zn", "Zn", "Zn", "Zn", "Zn", "Zn", "O", "O", "O", "O", "O", "O", "O", "Zn", "Zn", "Zn", "Zn", "Zn", "Zn", "Zn", "O", "O", "O", "O", "O", "O", "O", "Zn", "Zn", "Zn", "Zn", "Zn", "Zn", "Zn", "O", "O", "O", "O", "O", "O", "O", "Zn", "Zn", "Zn", "Zn", "O", "Zn", "O", "V", "O", "O", "O", "O", "O", "Zn", "V", "Zn", "V", "V", "Pt", "Pt", "Pt", "Pt", "Pt", "Pt", "Pt", "Pt", "V", "V", "Pt", "Pt", "Pt", "V", "Pt", "Pt", "Pt", "Pt", "Pt", "Pt", "V", "V", "V", "Pt", "Pt", "Pt", "Pt", "Pt", "Pt", "Pt", "Pt", "Pt"], "cartesian_positions_angstrom": [[1.021, 1.445, -15.44], [-0.85, 4.791, -15.369], [1.538, 6.11, -15.311], [-2.718, 7.993, -15.333], [-5.267, 6.645, -15.206], [3.342, 2.963, -15.121], [-3.082, 5.582, -13.849], [-0.558, 7.059, -13.766], [-5.125, 9.112, -13.667], [-7.449, 7.736, -13.623], [-1.638, 3.348, -13.267], [0.87, 4.678, -13.229], [0.616, 2.057, -13.144], [3.163, 3.73, -12.836], [-2.86, 8.009, -12.809], [-5.181, 6.587, -12.617], [-2.892, 5.438, -11.328], [-7.684, 8.343, -11.169], [-4.734, 8.932, -11.15], [3.326, 3.593, -10.936], [0.085, 5.638, -11.032], [-4.995, 6.55, -10.858], [-1.584, 2.896, -10.818], [-3.233, 3.798, -10.189], [1.456, 2.838, -10.867], [-1.561, 6.388, -10.138], [-1.769, 8.237, -10.57], [-6.375, 9.416, -10.147], [-0.011, 3.783, -10.038], [-3.18, 9.479, -10.056], [-3.269, 3.764, -8.248], [-1.598, 6.459, -8.181], [1.63, 2.799, -7.52], [-6.465, 9.354, -8.215], [-1.623, 8.385, -7.593], [-3.263, 9.391, -8.126], [0.007, 3.778, -8.112], [-1.643, 2.833, -7.541], [-3.243, 5.611, -7.525], [-4.862, 8.418, -7.52], [0.031, 5.635, -7.483], [4.884, 2.841, -7.499], [-4.857, 6.55, -7.916], [3.247, 3.756, -7.856], [-4.858, 8.427, -5.512], [-3.228, 5.603, -5.521], [-1.629, 8.393, -5.555], [-1.629, 2.836, -5.526], [0.01, 5.624, -5.519], [0.022, 0.002, -5.495], [1.604, 2.803, -5.512], [1.63, 0.943, -4.904], [-4.869, 6.54, -4.943], [-3.228, 9.346, -4.924], [-3.236, 3.75, -4.902], [-1.622, 6.547, -4.915], [3.24, 3.751, -4.938], [-0.003, 3.746, -4.916], [1.619, 0.935, -2.929], [-4.858, 6.545, -2.929], [-3.239, 9.35, -2.929], [-3.239, 3.74, -2.929], [-1.619, 6.545, -2.929], [3.239, 3.74, -2.929], [0.0, 3.74, -2.929], [-4.858, 8.415, -2.296], [-3.239, 5.61, -2.296], [-1.619, 8.415, -2.296], [-1.619, 2.805, -2.296], [0.0, 5.61, -2.296], [0.0, 0.0, -2.296], [1.619, 2.805, -2.296], [-4.858, 8.415, -0.316], [-3.239, 5.61, -0.316], [-1.619, 8.415, -0.316], [-1.619, 2.805, -0.316], [0.0, 5.61, -0.316], [0.0, 0.0, -0.316], [1.619, 2.805, -0.316], [1.619, 0.935, 0.316], [-4.858, 6.545, 0.316], [-3.239, 9.35, 0.316], [-3.239, 3.74, 0.316], [-1.619, 6.545, 0.316], [3.239, 3.74, 0.316], [0.0, 3.74, 0.316], [1.619, 0.935, 2.296], [-4.858, 6.545, 2.296], [-3.239, 9.35, 2.296], [-3.239, 3.74, 2.296], [-1.619, 6.545, 2.296], [3.239, 3.74, 2.296], [0.0, 3.74, 2.296], [-4.858, 8.415, 2.929], [-3.239, 5.61, 2.929], [-1.619, 8.415, 2.929], [-1.619, 2.805, 2.929], [0.0, 5.61, 2.929], [0.0, 0.0, 2.929], [1.619, 2.805, 2.929], [-4.865, 8.426, 4.906], [-3.231, 5.596, 4.905], [-1.615, 8.415, 4.882], [-1.628, 2.794, 4.891], [0.006, 5.606, 4.919], [0.001, 0.004, 4.92], [1.608, 2.8, 4.891], [1.619, 0.948, 5.564], [-4.858, 6.543, 5.514], [-3.227, 9.34, 5.534], [-3.226, 3.731, 5.563], [-1.62, 6.558, 5.533], [3.219, 3.735, 5.542], [-0.013, 3.723, 5.541], [-4.848, 6.547, 7.468], [-1.63, 6.593, 7.494], [3.166, 3.727, 7.504], [-3.2, 9.312, 7.495], [-0.044, 3.678, 7.503], [-3.188, 3.703, 7.545], [1.615, 0.993, 7.546], [-3.272, 11.209, 8.021], [1.571, 2.853, 8.284], [-0.023, 5.582, 8.019], [-3.237, 5.612, 8.098], [-4.854, 8.411, 8.098], [-1.599, 2.735, 8.283], [-1.547, 8.453, 8.286], [-0.025, -0.041, 9.947], [-0.042, 5.6, 9.945], [-3.264, 5.528, 10.065], [-4.938, 8.427, 10.065], [1.539, 0.903, 10.464], [-1.686, 2.624, 10.299], [-1.676, 6.63, 10.374], [-1.685, 8.37, 10.336], [-3.189, 9.248, 10.373], [-3.302, 3.68, 10.464], [-4.914, 6.508, 10.713], [-0.236, 3.899, 10.902], [3.262, 3.452, 10.902], [1.431, 2.831, 10.301], [-5.221, 6.333, 12.63], [-2.667, 7.807, 12.7], [3.518, 2.841, 12.695], [-0.635, 4.432, 12.695], [1.7, 5.988, 12.715], [1.181, 1.282, 12.713], [-2.893, 5.565, 13.838], [-4.721, 8.734, 13.834], [-0.527, 6.905, 13.868], [1.425, 3.636, 13.977], [-2.38, 10.111, 13.865], [-0.995, 2.225, 13.976], [1.677, 5.97, 15.272], [1.148, 1.266, 15.275], [3.586, 2.658, 15.357], [-0.769, 4.577, 15.372], [-5.06, 6.432, 15.287], [-2.644, 7.818, 15.418], [-2.929, 5.486, 16.713], [-2.358, 10.168, 16.72], [1.415, 3.609, 16.734], [-0.468, 6.905, 16.724], [-4.805, 8.756, 16.706], [-1.011, 2.21, 16.738], [-5.075, 6.428, 18.16], [3.563, 2.701, 18.112], [-0.744, 4.56, 18.112], [1.687, 5.928, 18.114], [-2.636, 7.834, 18.089], [1.136, 1.292, 18.132], [-0.479, 6.858, 19.518], [-4.792, 8.795, 19.482], [-1.002, 2.207, 19.568], [-2.879, 5.454, 19.493], [-2.393, 10.186, 19.496], [1.374, 3.609, 19.566]]}}], "notes_on_the_results": {"notes": ["in cells 2 and 3 one or more of the contact's atoms have at least four O neighbours, as in their oxide, which the mixed layer's thickness can miss; the barrier is that of this reacted interface", "at electron barriers under 0.37 eV the Fermi level is inside r²SCAN's own conduction band, whose electrons may hold the barrier up", "in 2 of its 3 cells the two crystals have mixed, so the interface isn't abrupt: the barrier there is that of the mixed layer found, and not of the contact's own crystal and face, and the interface energy includes the heat of that reaction, as far as this thin cell and short search let it go", "the search could add or remove atoms at the chemical potentials given, as if from a reservoir, and the interface energy includes what that gained; had the two crystals been their only source, with pure elements left over, the same cells would give 1.63 J/m², or less if those elements reacted in turn"]}, "run_times": ["structure search with the learned potential PET-MAD, 3 runs (135 to 178 atoms): 803 to 1,229 s each on 16 vCPUs (AMD EPYC).", "r²SCAN relaxation in our DFT code, 3 runs (135 to 178 atoms): 154 to 428 s each on 16 vCPUs (AMD EPYC).", "r²SCAN single point in our DFT code (135 atoms): 832 s on 16 vCPUs (AMD EPYC).", "r²SCAN single point in our DFT code, 2 runs (153 to 178 atoms): 202 to 450 s each on 16 vCPUs (AMD EPYC)."]}